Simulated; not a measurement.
{"formula": "TlMnICl2", "space_group": "P2_1/m", "property": "effective masses", "method": {"name": "r²SCAN+U+rVV10 without spin–orbit coupling or phonons, as the bare bands' conductivity masses, averaged over each edge's carriers at 300 K", "program": "The DFT code and BoltzTraP2 26.3.1", "known_error": "We have no test on magnets, whose masses depend strongly on the functional and the U."}, "notes": ["A carrier's mass is the harmonic mean over directions.", "The distance to the next band is the least at one k-point, among the states within 0.1 eV of the edge.", "Spin–orbit coupling on its heavy atoms can change the masses markedly.", "The moments are held in their order, which a real crystal may have lost at 300 K. Another order, even of nearly the same energy, can halve or double a heavy mass.", "These masses can depend strongly on the U, and with the same U two codes differed by a quarter in one of our tests. Real carriers in such a crystal may hop as small polarons, which are left out.", "The remaining notes are on the crystal's structure and ground state.", "In our tests on five chlorides and bromides, the gap in r²SCAN with a U was up to 1.5 eV too narrow.", "With spin–orbit coupling a gap in r²SCAN+U+rVV10 is usually too narrow, so it needn't be nearer the real one than the gap without.", "r²SCAN+U+rVV10 can choose the wrong magnetic order, or give one to a crystal that really has none."], "caution": "The crystal's structure or ground state is in some doubt; see the notes after the results.", "values": {"electron_mass_mₑ": 1.0, "electron_masses_by_direction_mₑ": {"at 6° from c": 0.54, "along b": 1.6, "at 6° from the normal to the bc plane": 2.4}, "electron_density_of_states_mass_mₑ": 1.4, "effective_density_of_conduction_states_at_300_K_per_cm3": 4.3e+19, "distance_to_the_next_conduction_band_of_its_spin_eV": 0.05, "hole_mass_mₑ": 1.6, "hole_masses_by_direction_mₑ": {"along c": 0.66, "along b": 3.0, "normal to the bc plane": 15}, "hole_density_of_states_mass_mₑ": 4.6, "effective_density_of_valence_states_at_300_K_per_cm3": 2.5e+20, "distance_to_the_next_valence_band_of_its_spin_eV": 0.0}, "structure": {"cell": {"a": 8.469, "b": 5.193, "c": 7.205, "beta": 92.75}, "sites": [["Tl", "2e", 0.1581, 0.25, 0.2693], ["Mn", "2e", 0.4478, 0.25, 0.8055], ["I", "2e", 0.1264, 0.25, 0.7542], ["Cl", "2e", 0.5342, 0.25, 0.1368], ["Cl", "2e", 0.656, 0.25, 0.6051]], "relaxed_in": "r²SCAN+U+rVV10 (U = 1.7 eV on Mn)", "starting_structure": "a calculated one from the Alexandria database"}, "ground_state": {"method": "r²SCAN+U+rVV10", "program": "dft", "energy_above_hull_meV_per_atom": 79, "magnetic_order": "antiferromagnetic"}, "notes_on_the_results": {"notes": ["The magnetic cell is twice as large as the crystal's primitive cell. That folds the bands, so the next band can be the same one, brought from another wavevector.", "The remaining notes are on the crystal's structure and ground state.", "The crystal's relaxation moved far from the starting structure.", "In its magnetic order, a distortion shifts atoms by up to 0.01 Å, which is averaged out in the structure that is given."]}, "run_times": {"this_property": ["r²SCAN+U+rVV10 single point with band energies, 7 runs (20 atoms, 72 k-points, spin-polarised): from 32 s (bands at 2 k-points) to 8.2 min (bands at 272 k-points) on 16 vCPUs, summing to 24 min.", "BoltzTraP2, band interpolation and Boltzmann transport (20 atoms, 20 bands, 619 irreducible k-points): 42 s on 4 vCPUs (AMD EPYC).", "Together these used 6.4 vCPU-hours."]}}